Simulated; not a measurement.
{"formula": "K3Zn2O4", "space_group": "C2/c", "property": "Bader charges", "method": {"name": "r²SCAN, with Bader's analysis of the density", "program": "our DFT code", "known_error": "In our tests on over 100 crystals, our DFT code's and VASP's mean charges of an element differed by 0.01 e in the median, and by about 0.3 e at most, in perchlorates, where our DFT code's match a calculation with all the electrons."}, "notes": ["A Bader charge is not an oxidation state: in a salt it's usually smaller, and in an alloy it also counts how the atoms share the space.", "Our own script averages the atoms' charges, and gives any maximum of the density on a bond between two like atoms of a non-metal or metalloid to those atoms.", "Electrons between the atoms, as in an electride, count as an atom's unless the density has a maximum there."], "caution": "The crystal's structure or ground state is in some doubt; see the notes after the results.", "structure": {"cell": {"a": 11.632, "b": 8.898, "c": 5.608, "beta": 92.36}, "sites": [["K", "4e", 0, 0.1001, 0.25], ["K", "8f", 0.1152, 0.3587, 0.538], ["Zn", "8f", 0.2091, 0.1163, 0.9261], ["O", "8f", 0.1332, 0.3067, 0.0204], ["O", "8f", 0.1721, 0.0641, 0.5968]], "relaxed_in": "r²SCAN", "starting_structure": "a calculated one from the Alexandria database"}, "values": {"mean_charges_e": {"K": 0.82, "Zn": 1.25, "O": -1.24}, "mean_basin_volumes_Å3": {"K": 18.8, "Zn": 10.8, "O": 16.7}}, "ground_state": {"method": "r²SCAN", "program": "our DFT code", "energy_above_hull_meV_per_atom": 53, "magnetic_order": "ferromagnetic"}, "notes_on_the_results": {"notes": ["The remaining notes are on the crystal's structure and ground state.", "DFT often gives a metal weak moments that the real one lacks, so this one's may not be real.", "The crystal's carriers and moments are those of holes in its anions' p bands. A functional without exact exchange spreads such holes too far, and so can a hybrid on the same symmetric structure. A real crystal would probably trap them, on single anions or in bonds between two, and not be a magnetic metal."]}, "run_times": {"this_property": ["Our DFT code, r²SCAN single point with Bader charges (18 atoms, 320 k-points, spin-polarised): 66 s on 16 vCPUs (Intel Xeon)."]}}